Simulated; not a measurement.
{"formula": "NbPd5P", "space_group": "P4/mmm", "property": "Bader charges", "method": {"name": "r²SCAN, with Bader's analysis of the density", "program": "our DFT code", "known_error": "In our tests on over 100 crystals, our DFT code's and VASP's mean charges of an element differed by 0.01 e in the median, and by about 0.3 e at most, in perchlorates, where our DFT code's match a calculation with all the electrons."}, "notes": ["Sites are numbered by element in the order of the structure's list, and are given only where an element's atoms differ by 0.05 e or more.", "A Bader charge is not an oxidation state: in a salt it's usually smaller, and in an alloy it also counts how the atoms share the space.", "Our own script averages the atoms' charges, and gives any maximum of the density on a bond between two like atoms of a non-metal or metalloid to those atoms.", "Electrons between the atoms, as in an electride, count as an atom's unless the density has a maximum there."], "caution": "The crystal's structure or ground state is in some doubt; see the notes after the results.", "structure": {"cell": {"a": 3.951, "c": 6.854}, "sites": [["Nb", "1a", 0, 0, 0], ["Pd", "1c", 0.5, 0.5, 0], ["Pd", "4i", 0, 0.5, 0.2892], ["P", "1d", 0.5, 0.5, 0.5]], "relaxed_in": "r²SCAN", "starting_structure": "a calculated one from the Alexandria database"}, "values": {"mean_charges_e": {"Nb": 1.49, "Pd": -0.28, "P": -0.07}, "charges_of_unlike_sites_e": {"Pd1": -0.48, "Pd2": -0.23}, "mean_basin_volumes_Å3": {"Nb": 13.1, "Pd": 16.1, "P": 13.2}}, "ground_state": {"method": "r²SCAN", "program": "our DFT code", "energy_above_hull_meV_per_atom": 75, "magnetic_order": "ferromagnetic", "kind_of_order_is_decided_in_this_method": false}, "notes_on_the_results": {"notes": ["The remaining notes are on the crystal's structure and ground state.", "The magnetic order is undecided, since the lowest states are too close to rank with confidence. DFT often gives a metal weak moments that the real one lacks, so this one's may not be real."]}, "run_times": {"this_property": ["Our DFT code, r²SCAN single point with Bader charges (14 atoms, 400 k-points, spin-polarised): 52 s on 16 vCPUs (AMD EPYC)."]}}